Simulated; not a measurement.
{"material": "amorphous Zr₂Al₂O₇", "defect": "Hf in place of Zr", "method": "These results are calculated by density functional theory, in the hybrid HSE06 unless a key names another functional. The film is modelled by 6 periodic cells, with no surface, which were chosen from 8 for a low energy and a wide gap. First the learned potential PET-MAD-S 1.6 quenched them from the melt at about 60 K/ps, with springs to keep hot anions from pairing. r²SCAN then aged each by keeping whichever of over 100 local disturbances lowered it, and r²SCAN+rVV10 relaxed it to zero stress. Plain r²SCAN then relaxed its atoms once more. Each site is a random Zr atom of a cell. The film only relaxes about the defect, and isn't melted or annealed with it, so an impurity that was there during growth may be bonded otherwise. Our plane-wave PAW DFT code relaxed each charge at fixed volume and spin, first in r²SCAN (500 eV) from distorted starts and from the neighbouring charges' structures, and then in HSE06 (450 eV) from the best of those, at Γ. Spin–orbit coupling and zero-point motion are left out. Charged cells have Kumagai and Oba's correction, and vertical levels that of Gake et al., both in our own code, with the film's dielectric constants from perturbation theory in r²SCAN, at Γ in one to three of its cells.", "known_error": "In our tests, mostly on vacancies, H and main-group guests in oxides and nitrides, a site's thermodynamic level in HSE06 moved by 0.05 eV in VASP at the same structures (root mean square), by 0.2 in a cell four times as large, and by 0.2 with 60% more starts, which moved a mean of six sites by 0.1. Most hardly moved, and a few by 1 eV or more. Those starts moved HSE06's vertical levels by 0.4 eV, and formation energies in both HSE06 and r²SCAN by 0.2, apart from two sites in Si₃N₄. Where we compared them, HSE06's gaps of such cells lay from about 1.5 eV under measured ones (SiO₂ and AlN) to about 1 over (Nb₂O₅), so whether a level near an edge is in a real film's gap isn't settled.", "check_against_measurements": "In HSE06, eleven vertical levels in amorphous oxides were 0.9 eV from measured absorption, photoemission and detrapping energies (root mean square), which misses our bar of 0.6, though an absorption also has the attraction that these leave out. The error in a change was 1.2 eV, against 2.1 for predicting none. HSE06's thermodynamic levels in two silicate glasses failed against redox potentials in melts: under 80% of pairs were in order, and changes were worse than predicting none. A melt compensates each charge and these cells don't, and the errors follow the defect's charge, by about 1 eV for each unit.", "definitions": "A level is the Fermi level at which two relaxed charges are equal in energy, whatever barrier lies between them. A vertical level keeps the atoms of its first charge, and has no attraction between electron and hole. Each method's edges are its own highest filled and lowest empty levels of the same cell with nothing added. They can be tail states, and they and the film's own traps can lie on the miscoordinated atoms that a fast quench leaves. U is the level at which a charge gains an electron less that at which it loses one. It is given only at sites where every carrier is on or beside the defect, and the spin on the Hf changes in both steps with no bond between anions made or broken, so its mean needn't be the difference of the mean levels. A carrier counts as spread if under about half of it lies in a sphere of 15 atoms' volume. So small a cell can't hold a shallow, hydrogen-like state. A state with no unpaired electron is spin-restricted. Each method has its own state of each charge, which is the lowest that it found, except that one with a spread carrier has to be 0.7 eV lower to count, and one with a carrier trapped elsewhere 0.5 eV. Charges that weren't tried can be lower, as the film itself can trap further carriers. A bond is any contact within 0.45 Å of the covalent radii's sum that no third atom bridges at over 80°. Formation energies have the Fermi level at the method's own valence edge, and exchange atoms with hcp Hf and ω-Zr. They leave out what the glass itself gained, where undoing the defect shows a gain. If the Hf held all the change, its formal valence would be the charge plus 4. An atom's spin or share is that in its Voronoi cell.", "charges_tried": ["+1", "0", "−1"], "site": "5 of 6", "place_angstrom": [0.68, 9.19, 1.63], "bonds_of_the_Zr_that_was_there_in_r2scan": "O at 1.93, O at 2.12, O at 2.13, O at 2.18, O at 2.18, O at 2.29, O at 2.42 Å", "the_host_cells_atoms_by_number_of_bonds_in_r2scan": {"Al": {"4": 6, "5": 8, "6": 6}, "O": {"2": 1, "3": 45, "4": 22, "5": 2}, "Zr": {"5": 1, "6": 5, "7": 12, "8": 2}}, "structure_before_relaxing_made_from_the_r2scan_host": {"lattice_angstrom": [[10.869, -0.009, 0.049], [-0.009, 10.993, -0.006], [0.049, -0.006, 10.431]], "positions_angstrom": {"Al1": [4.54, 2.2, 2.85], "Al2": [7.23, 6.58, 1.4], "Al3": [8.77, 4.85, 7.53], "Al4": [7.01, 7.08, 8.87], "Al5": [2.07, 6.8, 0.19], "Al6": [7.71, 7.57, 6.02], "Al7": [2.4, 2.73, 5.15], "Al8": [10.61, 6.17, 1.85], "Al9": [3.78, 3.19, 8.09], "Al10": [0.81, 1.35, 6.95], "Al11": [2.2, 9.69, 9.17], "Al12": [6.32, 4.21, 2.94], "Al13": [1.89, 7.08, 7.37], "Al14": [0.9, 4.27, 7.18], "Al15": [6.48, 4.08, 9.86], "Al16": [10.73, 0.27, 9.33], "Al17": [2.63, 1.6, 0.32], "Al18": [9.0, 5.16, 4.29], "Al19": [6.86, 0.26, 3.56], "Al20": [4.09, 6.06, 8.89], "O21": [10.3, 10.08, 3.22], "O22": [1.22, 5.75, 6.29], "O23": [7.69, 0.36, 1.95], "O24": [5.91, 7.18, 5.48], "O25": [10.47, 1.78, 8.33], "O26": [1.42, 1.98, 3.73], "O27": [4.53, 3.98, 2.56], "O28": [4.63, 10.39, 7.67], "O29": [9.18, 8.86, 5.87], "O30": [0.25, 7.78, 7.9], "O31": [10.21, 2.39, 2.43], "O32": [8.55, 1.32, 4.14], "O33": [1.42, 8.1, 5.55], "O34": [4.32, 8.1, 2.23], "O35": [5.29, 10.44, 3.0], "O36": [7.63, 3.9, 8.44], "O37": [5.32, 7.36, 8.68], "O38": [1.88, 6.07, 2.02], "O39": [0.51, 9.73, 10.02], "O40": [10.82, 4.63, 1.04], "O41": [3.54, 6.63, 4.18], "O42": [6.42, 0.64, 5.35], "O43": [9.19, 2.91, 10.43], "O44": [3.74, 6.48, 6.97], "O45": [0.26, 7.19, 0.34], "O46": [8.87, 6.48, 2.0], "O47": [2.47, 8.55, 0.35], "O48": [7.41, 9.53, 4.18], "O49": [6.85, 8.86, 7.02], "O50": [2.08, 10.28, 2.38], "O51": [0.95, 1.31, 10.34], "O52": [6.52, 2.17, 9.91], "O53": [3.2, 10.86, 10.04], "O54": [3.78, 2.18, 9.52], "O55": [10.35, 4.6, 8.26], "O56": [3.42, 3.81, 6.41], "O57": [3.84, 1.22, 1.6], "O58": [3.95, 1.98, 4.45], "O59": [6.32, 2.14, 3.16], "O60": [8.75, 4.31, 5.85], "O61": [2.49, 1.23, 6.31], "O62": [0.74, 2.95, 6.05], "O63": [5.01, 1.94, 7.36], "O64": [8.09, 3.92, 3.42], "O65": [10.67, 5.2, 3.64], "O66": [2.02, 3.2, 0.94], "O67": [2.32, 4.39, 4.16], "O68": [6.96, 5.92, 10.2], "O69": [0.12, 7.64, 2.97], "O70": [9.61, 9.98, 8.11], "O71": [7.2, 0.06, 8.56], "O72": [9.12, 0.4, 10.19], "O73": [4.91, 4.48, 8.81], "O74": [3.83, 6.16, 0.27], "O75": [8.26, 1.65, 6.8], "O76": [1.89, 3.52, 8.45], "O77": [9.44, 9.06, 1.13], "O78": [2.25, 6.23, 8.94], "O79": [1.17, 10.76, 7.96], "O80": [8.04, 6.51, 7.5], "O81": [5.61, 10.26, 0.19], "O82": [6.89, 3.91, 1.23], "O83": [6.0, 4.2, 4.88], "O84": [10.73, 0.31, 5.83], "O85": [6.07, 6.02, 2.65], "O86": [2.76, 8.61, 7.89], "O87": [4.41, 9.47, 5.24], "O88": [7.09, 8.33, 1.95], "O89": [8.47, 6.82, 4.56], "O90": [7.97, 8.31, 9.63], "Zr91": [5.14, 0.71, 9.17], "Zr92": [10.55, 0.92, 3.88], "Zr93": [4.37, 0.57, 5.95], "Zr94": [3.9, 10.02, 1.46], "Zr95": [7.96, 10.5, 6.7], "Zr96": [8.28, 1.89, 8.83], "Zr97": [4.37, 5.26, 5.45], "Zr98": [0.15, 9.37, 6.51], "Zr99": [9.99, 8.29, 9.5], "Zr100": [1.05, 3.66, 2.59], "Zr101": [7.61, 10.09, 0.36], "Zr102": [0.35, 3.29, 9.92], "Zr103": [8.88, 8.44, 3.13], "Zr104": [4.71, 8.46, 6.99], "Zr105": [7.42, 2.65, 5.23], "Zr106": [8.27, 2.4, 1.75], "Zr107": [3.98, 5.94, 2.19], "Zr108": [5.53, 8.5, 3.76], "Zr109": [1.43, 6.46, 4.34], "Hf110": [0.68, 9.19, 1.63]}}, "gap_in_hse06_ev": 4.98, "gap_in_r2scan_ev": 3.8, "levels": [{"charges": "+1/0", "above_valence_edge_in_hse06_ev": 0.3, "below_conduction_edge_in_hse06_ev": 4.68, "above_valence_edge_in_r2scan_ev": 0.15, "notes_on_hse06": ["Here the spin changes on the atoms beside the Hf, and hardly on the Hf itself."]}, {"charges": "0/−1", "above_valence_edge_in_hse06_ev": 4.85, "below_conduction_edge_in_hse06_ev": 0.13, "above_valence_edge_in_r2scan_ev": 3.93}], "vertical_levels": [{"from_charge": "+1", "to_charge": "0", "above_valence_edge_in_hse06_ev": 1.91, "below_conduction_edge_in_hse06_ev": 3.07}, {"from_charge": "−1", "to_charge": "0", "above_valence_edge_in_hse06_ev": 3.45, "below_conduction_edge_in_hse06_ev": 1.52}], "states_in_hse06": [{"charge": "+1", "unpaired_electrons": 1, "carriers": "on or beside the defect", "lowest_of_the_charges_tried_at_fermi_levels": "below 0.30 eV", "formation_energy_in_r2scan_ev": -0.26, "correction_included_in_hse06_ev": 0.19, "bonds_of_the_added_Hf": "O at 1.92, O at 2.08, O at 2.11, O at 2.12, O at 2.20, O at 2.24, O at 2.30 Å", "atoms_with_most_spin": [{"atom": "O77", "spin": 0.68, "from_the_added_atom_angstrom": 2.2, "bonds": "Zr at 2.17, Hf at 2.24, Zr at 2.29, Zr at 2.52 Å"}, {"atom": "O21", "spin": 0.26, "from_the_added_atom_angstrom": 2.1, "bonds": "Zr at 2.01, Hf at 2.11, Zr at 2.27 Å"}], "other_minima": [{"uncorrected_energy_over_this_in_hse06_ev": -0.48, "unpaired_electrons": 1, "carriers": "some trapped elsewhere in the film"}, {"uncorrected_energy_over_this_in_hse06_ev": 0.06, "unpaired_electrons": 1}], "unpaired_electrons_tried_in_either_method": [1], "starts": {"HSE06": 3, "r²SCAN": 9}, "largest_force_ev_per_angstrom": 0.028, "relaxed_positions_of_atoms_that_moved_over_0.15_angstrom": {"Al6": [7.41, 7.2, 6.08], "Al16": [10.84, 0.35, 9.43], "O21": [10.3, 10.22, 2.84], "O24": [5.76, 7.04, 5.44], "O29": [9.5, 9.18, 5.29], "O43": [9.23, 2.61, 10.47], "O46": [8.88, 6.53, 2.14], "O49": [6.93, 8.75, 6.83], "O50": [2.17, 10.11, 2.47], "O70": [9.48, 9.74, 7.75], "O71": [7.13, 0.05, 8.3], "O72": [9.14, -0.01, 9.96], "O77": [9.43, 9.03, 1.32], "O80": [7.96, 6.38, 7.56], "O84": [10.9, 0.36, 5.73], "Zr95": [7.94, 10.44, 6.42], "Zr96": [8.27, 1.72, 8.75], "Zr99": [9.99, 8.49, 9.34], "Zr101": [7.53, 9.99, 0.46], "Zr103": [8.95, 8.48, 3.36]}}, {"charge": "0", "unpaired_electrons": 0, "lowest_of_the_charges_tried_at_fermi_levels": "above 0.30 eV and below 4.85 eV", "formation_energy_in_r2scan_ev": -0.11, "bonds_of_the_added_Hf": "O at 1.93, O at 2.10, O at 2.11, O at 2.17, O at 2.17, O at 2.25, O at 2.39 Å", "other_minima": [{"uncorrected_energy_over_this_in_hse06_ev": 0.09, "unpaired_electrons": 0}], "unpaired_electrons_tried_in_either_method": [0], "starts": {"HSE06": 2, "r²SCAN": 8}, "largest_force_ev_per_angstrom": 0.028}, {"charge": "−1", "unpaired_electrons": 1, "carriers": "on or beside the defect", "lowest_of_the_charges_tried_at_fermi_levels": "above 4.85 eV", "formation_energy_in_r2scan_ev": 3.82, "correction_included_in_hse06_ev": 0.03, "bonds_of_the_added_Hf": "O at 1.93, O at 2.16, O at 2.16, O at 2.19, O at 2.19, O at 2.37, O at 2.58 Å", "atoms_with_most_spin": [{"atom": "Hf110", "spin": 0.33}, {"atom": "Zr92", "spin": 0.29, "from_the_added_atom_angstrom": 3.3, "bonds": "O at 2.00, O at 2.03, O at 2.08, O at 2.11, O at 2.12 Å"}], "other_minima": [{"uncorrected_energy_over_this_in_hse06_ev": -0.36, "unpaired_electrons": 1, "carriers": "some trapped elsewhere in the film"}], "unpaired_electrons_tried_in_either_method": [1], "starts": {"HSE06": 2, "r²SCAN": 7}, "largest_force_ev_per_angstrom": 0.021, "relaxed_positions_of_atoms_that_moved_over_0.15_angstrom": {"O21": [10.29, 9.87, 3.49], "O50": [2.18, 10.17, 2.54], "Zr92": [10.58, 0.85, 3.73], "Hf110": [0.66, 9.3, 1.73]}}]}